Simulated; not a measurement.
{"formula": "CuRuO4", "space_group": "I4_1/a", "property": "lattice thermal conductivity", "of": {"temperature_K": 300}, "method": {"name": "harmonic phonons by finite displacements in r²SCAN+rVV10", "program": "Our DFT code for the forces and phonopy 4.13 for the interpolation, with our own scripts for the force constants and sums", "known_error": "In our tests of r²SCAN, 11 of 136 crystals with a measured structure had an imaginary mode, and in 7 crystals whose lowest mode was at 20i to 73i cm⁻¹, VASP's lay within 9 cm⁻¹ of it."}, "notes": ["The electrons are smeared by 0.15 eV, which weakens any anomaly that comes from the Fermi surface.", "In a metal an imaginary mode can depend on the functional: in our test on a compound without moments, one of about 70i cm⁻¹ in r²SCAN was a real 75 in PBEsol.", "The k-points can move a metal's low modes far: in our tests a denser mesh raised one by half in one metal, and made a large imaginary one real in another.", "Wavevectors q are in the reciprocal axes of the conventional cell.", "The remaining notes are on the crystal's structure and ground state.", "r²SCAN binds monovalent Cu in oxides too weakly against divalent Cu and the metal, by about 0.1 eV for each Cu atom in our test against measurement. So it makes Cu₂O unstable against CuO and Cu, though the real one is stable."], "caution": "Some of these results are doubtful; see the notes after them.", "values": {"conductivity_W_per_m_K": null}, "structure": {"origin_choice": 2, "cell": {"a": 4.666, "c": 12.334}, "sites": [["Cu", "4a", 0, 0.25, 0.125], ["Ru", "4b", 0, 0.25, 0.625], ["O", "16f", 0.2146, -0.0014, 0.6939]], "relaxed_in": "r²SCAN+rVV10", "starting_structure": "a calculated one from the Alexandria database"}, "ground_state": {"method": "r²SCAN+rVV10", "program": "our DFT code", "energy_above_hull_meV_per_atom": 163, "magnetic_order": "none"}, "notes_on_the_results": {"notes": ["No conductivity was calculated, since the Boltzmann equation needs every phonon to be real.", "The imaginary modes weren't calculated again with more k-points, although too few can make one where the bands are steep.", "There are imaginary modes at 3 of the 4 wavevectors that were calculated. The lowest calculated mode is 94i cm⁻¹ at the zone-boundary point q = (0, 0, 1). It has 43% of its kinetic energy on Cu, 31% on Ru and 26% on O. Cu moves furthest. So the crystal, as calculated, would distort at 0 K, unless zero-point motion prevents it. Heat can make such a structure stable, which harmonic phonons can't show.", "The remaining notes are on the crystal's structure and ground state.", "The crystal's relaxation moved far from the starting structure.", "Another structure of this formula, one from Alexandria in space group Pnc2, lies 133 meV per atom below the crystal."]}, "run_times": {"this_property": ["Our DFT code, r²SCAN+rVV10 single point, 43 runs: from 8 s (12 atoms, 512 k-points) to 64 s (24 atoms, 256 k-points) on 16 vCPUs, summing to 21 min.", "phonopy, phonon spectrum and thermal properties from given force constants (12 atoms): 3 s on 4 vCPUs (Intel Xeon).", "phonopy, phonon density of states from given force constants (12 atoms): 2 s on 4 vCPUs (Intel Xeon).", "Together these used 5.6 vCPU-hours."]}}